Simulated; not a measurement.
{"formula": "Cu2ZnSiSe2S2", "space_group": "C2", "property": "infrared spectrum", "method": {"name": "r²SCAN, from the harmonic vibrations at Γ and the Born charges", "program": "dft", "known_error": "In our tests of r²SCAN on 200 measured infrared and Raman lines of 41 crystals, half of the frequencies were within 1.6% and nine in ten within 7%, soft ones worst, but no intensity was compared with a measurement."}, "notes": ["By symmetry, the optical modes are 10A + 11B, seen in both Raman and infrared spectra.", "Only a few kinds of bond are examined in naming a mode's motion, so it may also stretch others.", "The lines are at their harmonic, transverse frequencies. Stability away from Γ wasn't calculated. Intensities are areas, averaged over directions and for a mole of the formula as it's written. A relative one has the largest as 100. Brackets give the direction of the field that is absorbed. Only the main shares of the kinetic energy are given.", "The remaining notes are on the crystal's structure and ground state.", "r²SCAN puts Cu's and Ag's filled d levels too high, so such a compound's gap is typically 0.6 to 1.1 eV too narrow, and can close."], "caution": "Some of these results are doubtful; see the notes after them.", "values": {"infrared_active_lines": 21, "strongest_line_cm-1": 479, "its_intensity_km_per_mol": 514, "total_intensity_km_per_mol": 1937, "highest_polar_longitudinal_frequency_cm-1": 502, "lines": [{"frequency_cm-1": 73, "symmetry": "A (∥ b)", "relative_intensity": 0, "raman_active": true, "kinetic_energy": "Cu 39%, Zn 29%, Se 26%"}, {"frequency_cm-1": 74, "symmetry": "B (⊥ b)", "relative_intensity": 0, "raman_active": true, "kinetic_energy": "Cu 35%, Zn 33%, Se 22%"}, {"frequency_cm-1": 86, "symmetry": "A (∥ b)", "relative_intensity": 0, "raman_active": true, "kinetic_energy": "Cu 80%"}, {"frequency_cm-1": 107, "symmetry": "B (⊥ b)", "relative_intensity": 0, "raman_active": true, "kinetic_energy": "Cu 59%, Se 17%, Zn 16%"}, {"frequency_cm-1": 110, "symmetry": "A (∥ b)", "relative_intensity": 0, "raman_active": true, "kinetic_energy": "Cu 75%"}, {"frequency_cm-1": 115, "symmetry": "B (⊥ b)", "relative_intensity": 0, "raman_active": true, "kinetic_energy": "Zn 48%, Cu 26%"}, {"frequency_cm-1": 154, "symmetry": "B (⊥ b)", "relative_intensity": 8, "raman_active": true, "kinetic_energy": "Cu 57%, Se 34%"}, {"frequency_cm-1": 173, "symmetry": "A (∥ b)", "relative_intensity": 17, "raman_active": true, "kinetic_energy": "Se 35%, Cu 31%, Zn 27%"}, {"frequency_cm-1": 184, "symmetry": "B (⊥ b)", "relative_intensity": 19, "raman_active": true, "kinetic_energy": "Se 41%, Cu 34%, Zn 18%"}, {"frequency_cm-1": 198, "symmetry": "A (∥ b)", "relative_intensity": 10, "raman_active": true, "kinetic_energy": "Se 77%"}, {"frequency_cm-1": 198, "symmetry": "B (⊥ b)", "relative_intensity": 7, "raman_active": true, "kinetic_energy": "Se 57%, Zn 25%"}, {"frequency_cm-1": 202, "symmetry": "A (∥ b)", "relative_intensity": 0, "raman_active": true, "kinetic_energy": "Se 70%, Cu 19%"}, {"frequency_cm-1": 230, "symmetry": "B (⊥ b)", "relative_intensity": 4, "raman_active": true, "kinetic_energy": "Se 31%, S 30%"}, {"frequency_cm-1": 277, "symmetry": "B (⊥ b)", "relative_intensity": 9, "raman_active": true, "kinetic_energy": "S 88%", "motion": "stretches Cu–S"}, {"frequency_cm-1": 280, "symmetry": "A (∥ b)", "relative_intensity": 4, "raman_active": true, "kinetic_energy": "S 61%, Se 23%"}, {"frequency_cm-1": 297, "symmetry": "B (⊥ b)", "relative_intensity": 12, "raman_active": true, "kinetic_energy": "S 77%"}, {"frequency_cm-1": 301, "symmetry": "A (∥ b)", "relative_intensity": 2, "raman_active": true, "kinetic_energy": "S 83%", "motion": "stretches Cu–S"}, {"frequency_cm-1": 310, "symmetry": "A (∥ b)", "relative_intensity": 12, "raman_active": true, "kinetic_energy": "S 78%", "motion": "stretches Cu–S"}, {"frequency_cm-1": 403, "symmetry": "B (⊥ b)", "relative_intensity": 83, "raman_active": true, "kinetic_energy": "Si 82%"}, {"frequency_cm-1": 437, "symmetry": "A (∥ b)", "relative_intensity": 87, "raman_active": true, "kinetic_energy": "Si 59%, S 39%", "motion": "stretches Si–S"}, {"frequency_cm-1": 479, "symmetry": "B (⊥ b)", "relative_intensity": 100, "raman_active": true, "kinetic_energy": "Si 62%, S 37%", "motion": "stretches Si–S"}]}, "structure": {"cell": {"a": 12.006, "b": 5.363, "c": 5.373, "beta": 116.04}, "sites": [["Cu", "4c", 0.2502, 0, 0.2811], ["Zn", "2a", 0, 0.4911, 0], ["Si", "2b", 0, 0.0148, 0.5], ["Se", "4c", 0.1277, 0.7682, 0.8631], ["S", "4c", 0.1204, 0.2381, 0.3859]], "relaxed_in": "r²SCAN", "starting_structure": "a calculated one from the Open Quantum Materials Database"}, "ground_state": {"method": "r²SCAN", "program": "dft", "energy_above_hull_meV_per_atom": 10, "magnetic_order": "none"}, "notes_on_the_results": {"notes": ["The second strongest line, at 437 cm⁻¹, is 87% as strong as the strongest, so a small error could make them change places.", "The Born charges, as means over directions and each element's atoms, are 0.73 for Cu, 2.18 for Zn, 2.85 for Si, −1.51 for Se and −1.72 for S. A line's dipole needn't follow from the mean Born charges, since their principal values run from 1.63 to 2.46 for Zn, from −2.31 to −0.92 for Se and from −2.65 to −1.03 for S."]}, "run_times": {"this_property": ["r²SCAN DFPT Γ-point phonons, permittivity and Born charges with their ground state (8 atoms, 128 k-points, further k-points of its own for the field's response): 6 s on one H100 GPU."]}}